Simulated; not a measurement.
{"formula": "FeS2", "space_group": "Pa-3", "property": "electric field gradients and quadrupole couplings", "method": {"name": "r²SCAN", "program": "dft", "known_error": "In our tests on 74 crystals, 83 quadrupole couplings of various elements lay typically 10% from the measured ones, and within 25% four times in five, though small ones can be far off."}, "notes": ["The gradients are for atoms at rest. Vzz is the tensor's principal value of largest size. A coupling is the size of eQVzz/h, for the isotope's tabulated quadrupole moment Q (Stone, IAEA, INDC(NDS)-0833, 2021).", "The remaining notes are on the crystal's structure and ground state.", "A real form can lie above another if it is made at high pressure or temperature. DFT can also misrank two forms, as r²SCAN puts rutile above anatase, and hcp Co above bcc."], "values": {"sites": {"Fe": {"Vzz_1e21_V_per_m2": -3.56, "asymmetry": 0.0}, "S": {"Vzz_1e21_V_per_m2": 16.5, "asymmetry": 0.0, "Vzz_axis": "along ⟨111⟩ (towards a neighbouring S)", "isotope": "33S", "quadrupole_coupling_size_MHz": 27.7, "highest_NQR_line_MHz": 13.9}}}, "structure": {"cell": {"a": 5.403}, "sites": [["Fe", "4a", 0, 0, 0], ["S", "8c", 0.385, 0.385, 0.385]], "relaxed_in": "r²SCAN", "starting_structure": "a measured one from the Crystallography Open Database"}, "ground_state": {"method": "r²SCAN", "program": "dft", "energy_above_hull_meV_per_atom": 11, "magnetic_order": "none"}, "notes_on_the_results": {"notes": ["Among the atoms of S, Vzz lies along 4 different directions.", "By Löwdin's projections, S's p orbital along the axis of Vzz holds 1.16 electrons, and the two across it 1.58 each on average. These counts move charge from anions to cations, so they compare only between sites with like neighbours, and to about 0.03 electron. In our tests such counts followed large changes of a gradient, but not always those of about 10%.", "The remaining notes are on the crystal's structure and ground state.", "The crystal lies 11 meV per atom above another structure of this formula, a measured one (COD 9013067) in space group Pnnm.", "At its size, the gap in r²SCAN is typically 20 to 40% too narrow, by our tests, and can be under half the real one."]}, "run_times": {"this_property": ["r²SCAN single point with electric field gradients (12 atoms, 250 k-points): 6 s on 4 vCPUs (AMD EPYC).", "r²SCAN single point (12 atoms, 250 k-points): 7 s on 4 vCPUs (AMD EPYC).", "Together these used 52 vCPU-seconds."]}}